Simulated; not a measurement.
{"formula": "Ca2BiGaO6", "space_group": "P2_1/c", "property": "point defect", "of": {"defect": "W on Bi's site"}, "method": {"name": "HSE06 supercell at one k-point, with the atoms held where r²SCAN left them after a search in PBEsol, and corrected for its size", "program": "VASP 6.6.1, with our DFT code for the band gap and the permittivities, and pydefect 0.10.1 for the correction"}, "notes": ["Charges from +1 to −1 were calculated, in a supercell of 80 atoms whose images lie 11.0 Å apart. There, at one mean-value k-point, away from Γ, VASP relaxed nine defect structures with PBEsol, and then, with r²SCAN, the best at each charge that the defect held. A relaxation stops, often at its first step in the second functional, once it is predicted to gain under 4 meV more in the first or 8 meV in the second, and that gain is counted. One that runs out of steps may have up to 50 meV left. The size correction (after Kumagai and Oba) uses a static permittivity of 17 to 24 by axis.", "Only the nearest neighbours are listed, so longer bonds may be left out.", "A shallow level's depth isn't the hybrid's own, since the model takes its mass and permittivity from the study in r²SCAN. In such a compound of Bi, HSE06's gap may be too wide as well as too narrow, and the levels' depths err with it.", "Spin–orbit coupling is left out, though it is strong in the 5d shell of W, so any level or spin that involves that shell is less sure.", "The remaining notes are on the crystal's structure and ground state.", "The gap in r²SCAN is typically 20 to 30% too narrow, by our tests."], "caution": "Some of these results are doubtful; see the notes after them.", "structure": {"cell": {"a": 5.487, "b": 5.65, "c": 9.539, "beta": 124.71}, "sites": [["Ca", "4e", 0.2663, 0.0554, 0.7512], ["Bi", "2a", 0, 0, 0], ["Ga", "2d", 0.5, 0, 0.5], ["O", "4e", 0.1553, 0.0369, 0.2575], ["O", "4e", 0.2585, 0.6955, 0.0529], ["O", "4e", 0.3626, 0.2083, 0.0536]], "relaxed_in": "r²SCAN", "starting_structure": "a calculated one from the Alexandria database"}, "values": {"host_band_gap_eV": 2.75, "stable_charges": [1, 0], "further_charges_may_be_stable": true, "transition_levels": [{"charges": "+1/0", "above_valence_band_eV": 2.72, "below_conduction_band_eV": 0.02, "kind": "shallow donor"}]}, "ground_state": {"method": "r²SCAN", "program": "our DFT code", "energy_above_hull_meV_per_atom": 8, "magnetic_order": "none"}, "notes_on_the_results": {"notes": ["VASP then ran HSE06 on two of the defect's structures and on the perfect cell, with the atoms held. Those are the states that were stable in r²SCAN or might become so, with any other spin that lay lowest in PBEsol but that neither of the two could hold, and the hybrid hasn't tested any other charge. The valence-band top is the perfect cell's highest level, moved by r²SCAN's step from its k-point to the true top, and the gap of 2.7 eV is HSE06's by our DFT code. These values leave out spin–orbit coupling, which widens the ground state's gap by 0.02 eV.", "As the Fermi level rises through the gap, the defect's charge goes from +1 to 0. (+1/0) is shallow: no deeper state of its electron was found, and a hydrogen-like model with a calculated band mass of 0.62 free-electron masses binds it by roughly 0.023 eV. No negative state was found to be stable in the gap.", "Counting from the valence-band top, the study from r²SCAN's energies, in the same gap, has (+1/0) shallow, about 0.023 eV from the conduction-band bottom by a hydrogen-like model.", "At a charge of +1, it has 6 O at 1.94 Å, where Bi had 6 O at 2.10 Å.", "In HSE06 some of the charge is in a band at a charge of 0, so that state is left out.", "Where W has a partly filled d or f shell, its levels are less sure, since its structures and spins come from semilocal functionals, and a hybrid too can misplace such a shell. At a charge of −1 the extra electrons spread widely from each of the search's usual starting structures that settled in PBEsol, whose conduction band lies too low. So three distorted starting structures were relaxed again at a k-point where that band lies 0.27 eV higher. None gave a settled structure with those electrons localised in the gap. A DX centre isn't ruled out.", "These further numbers aren't settled. A state at a charge of 0 isn't counted, since some of the charge is in a band. If it is counted, then by HSE06's own states, at +1 and 0, (+1/0) lies 0.32 eV inside the conduction band. The energy of so spread an electron depends on the cell. At its one k-point, the perfect crystal's lowest empty level lies 0.45 eV above the conduction-band bottom, and the electron gains up to 0.13 eV by exchange with itself."], "on_the_method": {"known_error": "Twenty donors' levels were 0.13 eV from measured ones on average, but the eight deeper than 0.1 eV were 0.3 off and the worst 1.2."}}, "run_times": {"this_property": ["Our DFT code, r²SCAN single point (20 atoms, 36 k-points): 17 s on 4 vCPUs (Intel Xeon).", "Our DFT code, HSE06 single point with band energies (20 atoms, 40 k-points, bands at 3 k-points): 2.1 min on 16 vCPUs (Intel Xeon).", "Our DFT code, r²SCAN single point with band energies (20 atoms, 72 k-points, bands at 4 k-points): 31 s on 4 vCPUs (Intel Xeon).", "Our DFT code, r²SCAN DFPT Γ-point phonons, permittivity and Born charges with their ground state (20 atoms, 75 k-points, further k-points of its own for the field's response): 2.8 min on 16 vCPUs (Intel Xeon).", "pydefect, finite-size charge corrections, 9 runs: 2 s each on 4 vCPUs (AMD EPYC), summing to 18 s.", "Its runs, timed or not, include those on the perfect crystal, and the semilocal search for the defect's structures."]}}